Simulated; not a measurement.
{"formula": "BaGa2SnSe6", "space_group": "C2/c", "property": "relaxed structure and formation energy", "method": {"name": "r²SCAN+rVV10", "program": "dft"}, "notes": ["The values with spin–orbit coupling rest on a further run, with no atom moved. All the others leave it out.", "The hull is built from a list of measured and predicted phases of these elements, in the same method. Most of those were relaxed by a learned potential and then loosely by DFT, which in a few left the potential's cell as it was.", "A label such as Se1 counts that element's sites, in the structure's order.", "The formation energy is relative to bcc Ba, α-Ga, grey Sn and trigonal Se.", "Our list of phases has no other structure of this formula, so none was compared."], "caution": "Some of these results are doubtful; see the notes after them.", "structure": {"cell": {"a": 13.845, "b": 12.475, "c": 7.22, "beta": 113.2}, "sites": [["Ba", "4e", 0, 0.1745, 0.25], ["Ga", "8f", 0.2157, 0.0868, 0.8129], ["Sn", "4e", 0, 0.6598, 0.25], ["Se", "8f", 0.1002, 0.4133, 0.1117], ["Se", "8f", 0.1313, 0.0348, 0.0278], ["Se", "8f", 0.1564, 0.2654, 0.6842]], "relaxed_in": "r²SCAN+rVV10", "before_relaxation": {"source": "a calculated one from the Alexandria database", "space_group": "C2/c", "cell": {"a": 13.896, "b": 13.562, "c": 7.338, "beta": 113.91}, "sites": [["Ba", "4e", 0, 0.1603, 0.25], ["Ga", "8f", 0.2241, 0.0843, 0.8302], ["Sn", "4e", 0, 0.6801, 0.25], ["Se", "8f", 0.0905, 0.4023, 0.0976], ["Se", "8f", 0.1403, 0.0315, 0.0449], ["Se", "8f", 0.156, 0.2477, 0.6876]]}}, "values": {"formation_energy_eV_per_atom": -0.934, "energy_above_hull_meV_per_atom": 91, "cohesive_energy_eV_per_atom": 3.73, "band_gap_eV": 1.02, "gap_is_direct": true, "least_direct_gap_eV": 1.02, "density_g_per_cm3": 5.04, "volume_Å3_per_atom": 28.65, "magnetic_order": "none", "formation_energy_with_spin_orbit_eV_per_atom": -0.932, "band_gap_with_spin_orbit_eV": 0.93, "least_direct_gap_with_spin_orbit_eV": 0.93, "dimensions_of_bonding": 3, "is_polar": false, "nearest_neighbours_Å": {"Ga–Se": 2.37, "Sn–Se": 2.57, "Ba–Se": 3.23}, "neighbours": {"Ba": "8 Se at 3.23 to 3.59 Å", "Ga": "4 Se at 2.37 to 2.45 Å [GaSe₄ tetrahedron, angles 101 to 127°]", "Sn": "4 Se (2 at 2.57 and 2 at 2.59 Å) [SnSe₄, with angles of 96, 99, 137 and 139°]", "Se1": "1 Ga at 2.39 Å, 1 Sn at 2.59 Å (Ga–Se–Sn 109°) and 1 Ba at 3.59 Å", "Se2": "2 Ga at 2.37 and 2.45 Å (122° apart) and 2 Ba at 3.35 and 3.36 Å", "Se3": "1 Ga at 2.43 Å, 1 Sn at 2.57 Å (Ga–Se–Sn 116°) and 1 Ba at 3.23 Å"}, "lowest_mixture_of_other_formulas": [{"formula": "BaGa2Se4", "space_group": "Cccm", "share_of_atoms": 0.7, "formation_energy_eV_per_atom": -1.274, "structure_is_from": "the Materials Project"}, {"formula": "SnSe2", "space_group": "P-3m1", "share_of_atoms": 0.3, "formation_energy_eV_per_atom": -0.443, "structure_is_from": "the Materials Project"}], "energy_above_that_mixture_meV_per_atom": 91}, "measured": ["Measured on BaGa2SnSe6 (trigonal, R3): band gap 1.95 eV.", "Measured on BaGa2SnSe6 (trigonal, R3): density 5.253 g/cm³ (153 K, calculated from X-ray cell).", "Measured on BaGa2SnSe6 (trigonal, R3): density 5.253 g/cm³ (153 K, X-ray density)."], "notes_on_the_results": {"notes": ["DFT reaches this structure both by itself and after a learned potential has taken the relaxation's first steps. No distortion of lower symmetry was looked for, except any that an order of spins or orbitals brings, so the crystal may be unstable against one.", "Through its 8 Se, Ba shares edges with 2 Ba, 4 Ga and 2 Sn, and corners with 4 Ga. Through its 4 Se, Ga shares edges with 2 Ba, and corners with 2 Ba, 2 Ga (Ga–Se–Ga 122°) and 2 Sn. Through its 4 Se, Sn shares edges with 2 Ba, and corners with 4 Ga.", "No moments survive from a start with parallel spins.", "The band gap is direct, at Γ.", "At its size, the gap in r²SCAN+rVV10 is typically 20 to 40% too narrow, by our tests, and can be under half the real one."], "on_the_method": {"known_error": "On compounds with a large volume per atom in our tests, it missed measured formation enthalpies by 0.06 eV per atom and volumes by 1.7% on average. Its competing phases and elements may have used any of our builds. Put on one zero, their energies agreed within 0.13 meV per atom in nine of ten, but about one magnetic run in fifty ended in another state."}}, "run_times": {"relaxation_and_ground_state": ["The learned potential PET-MAD, first guess at the structure, which DFT may not use (20 atoms): 10 s on 4 vCPUs (AMD EPYC).", "r²SCAN+rVV10 single point, 3 runs (20 atoms): from 10 s to 11 s (both of those: 18 k-points, spin-polarised) on 16 vCPUs (AMD EPYC), summing to 31 s.", "r²SCAN+rVV10 single point (20 atoms, 12 k-points): 13 s on 4 vCPUs (AMD EPYC).", "r²SCAN+rVV10 relaxation, 3 runs (20 atoms): from 10 s (18 k-points, 2 steps) to 19 s (18 k-points, 9 steps) on 16 vCPUs (AMD EPYC), summing to 40 s.", "r²SCAN+rVV10 single point with band energies, 3 runs (20 atoms, 18 k-points): from 8 s (bands at 10 k-points) to 18 s (bands at 65 k-points) on 16 vCPUs (AMD EPYC), summing to 34 s.", "r²SCAN+rVV10 single point with band energies (20 atoms, 18 k-points, bands at 5 k-points): 12 s on 4 vCPUs (AMD EPYC).", "r²SCAN+rVV10+SOC single point with band energies (20 atoms, 12 k-points, bands at 10 k-points): 22 s on 16 vCPUs (AMD EPYC).", "Together these used 36 vCPU-minutes."]}}